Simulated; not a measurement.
{"formula": "VO(PO4)", "space_group": "P4/n", "property": "relaxed structure and formation energy", "method": {"name": "r²SCAN+rVV10", "program": "dft", "known_error": "On layered crystals in our tests, it missed measured formation enthalpies by 0.08 eV per atom and volumes by 1.9% on average. Its competing phases and elements may have used any of our builds. Put on one zero, their energies agreed within 0.13 meV per atom in nine of ten, but about one magnetic run in fifty ended in another state."}, "notes": ["The hull is built from a list of measured and predicted phases of these elements, in the same method. Most of those were relaxed by a learned potential and then loosely by DFT, which in a few left the potential's cell as it was.", "In our tests the cohesive energies of 22 transition metals missed by 0.4 eV per atom on average, and a compound carries its elements' errors in proportion.", "A label such as O1 counts that element's sites, in the structure's order.", "The formation energy is relative to bcc V, black P (measured enthalpies usually start from red P or else from white P, which lies higher) and O₂ molecules.", "In our tests on thirteen oxides of pentavalent V, the gap in r²SCAN was from 13% narrower than the measured one to 30% wider, and more often wider."], "structure": {"origin_choice": 2, "cell": {"a": 6.006, "c": 4.243}, "sites": [["V", "2c", 0.25, 0.25, 0.2958], ["P", "2a", 0.25, 0.75, 0], ["O", "2c", 0.25, 0.25, 0.6671], ["O", "8g", 0.05, 0.6961, 0.7903]], "relaxed_in": "r²SCAN+rVV10", "before_relaxation": {"source": "a calculated one from the Materials Project", "space_group": "P-1", "cell": {"a": 4.789, "b": 6.156, "c": 6.161, "alpha": 90.01, "beta": 90.12, "gamma": 90.17}, "sites": [["V", "2i", 0.2238, 0.2453, 0.2502], ["P", "2i", 0.4998, 0.2506, 0.7501], ["O", "2i", 0.1115, 0.7504, 0.7501], ["O", "2i", 0.2991, 0.9438, 0.2333], ["O", "2i", 0.3081, 0.2273, 0.5505], ["O", "2i", 0.3084, 0.2612, 0.9502], ["O", "2i", 0.318, 0.5441, 0.2672]]}}, "values": {"formation_energy_eV_per_atom": -2.477, "energy_above_hull_meV_per_atom": 0, "cohesive_energy_eV_per_atom": 5.72, "band_gap_eV": 2.33, "gap_is_direct": false, "least_direct_gap_eV": 2.41, "density_g_per_cm3": 3.51, "volume_Å3_per_atom": 10.93, "magnetic_order": "none", "dimensions_of_bonding": 2, "is_polar": false, "nearest_neighbours_Å": {"P–O": 1.53, "V–O": 1.58}, "neighbours": {"V": "5 O (1 at 1.58 and 4 at 1.87 Å) [VO₅ square pyramid]", "P": "4 O at 1.53 Å", "O1": "1 V at 1.58 Å", "O2": "1 P at 1.53 Å and 1 V at 1.87 Å (P–O–V 147°)"}, "lowest_mixture_of_other_formulas": [{"formula": "V2(PO4)3", "space_group": "P2_1/c", "share_of_atoms": 0.809, "formation_energy_eV_per_atom": -2.442, "structure_is_from": "the Materials Project"}, {"formula": "V2O5", "space_group": "P4/n", "share_of_atoms": 0.167, "formation_energy_eV_per_atom": -2.507, "structure_is_from": "our own calculations"}, {"formula": "O2", "space_group": "C2/m", "share_of_atoms": 0.024, "formation_energy_eV_per_atom": -0.068, "structure_is_from": "the Materials Project"}], "energy_above_that_mixture_meV_per_atom": -80}, "measured": ["Measured on VOPO4 (phase not stated): formation enthalpy -2.4556 eV/atom (298 K).", "Measured on VOPO4 (phase not stated): formation enthalpy -1658.5 kJ/mol (298 K).", "Measured on VPO5 (Pnma): volume 11.87 Å³/atom (diffraction)."], "notes_on_the_results": {"notes": ["DFT reaches this structure both by itself and after a learned potential has taken the relaxation's first steps. No distortion of lower symmetry was looked for, except any that an order of spins or orbitals brings, so the crystal may be unstable against one.", "The crystal's relaxation began in space group P-1 with 14 atoms in the primitive cell, and ended within 0.03 Å of the higher symmetry of space group P4/n.", "Through its 5 O, V shares corners with 4 P. Through its 4 O, P shares corners with 4 V.", "The strongest bonds, judged by their lengths, form layers, and the shortest contact between those is V–O at 2.67 Å. The longer bonds between the layers would make it count as three-dimensional if all were about 0.1 Å shorter, so calling it layered says little about how firmly the layers hold.", "The V₂O₅ in the mixture lies 13 meV per atom below a measured form, which is in space group Pmmn (COD 2020756).", "Another structure of this formula, a measured one (COD 1526138) in space group Pnma, lies 6 meV per atom above the crystal.", "The relaxed crystal is itself among the listed phases, one from the Materials Project, and the Materials Project or the COD lists a sample in that entry's space group, which needn't be the relaxed crystal's.", "No moments survive from a start with parallel spins.", "The band gap is indirect, from a point near k = (0.08, 0.4, 0.5) to Z. The least direct gap lies at a point near k = (0.17, 0.08, 0.4). Here k is in the reciprocal axes of the conventional cell."]}, "run_times": {"relaxation_and_ground_state": ["The learned potential PET-OMat, first guess at the structure, which DFT may not use (14 atoms): 10 s on 4 vCPUs (Intel Xeon).", "r²SCAN+rVV10 single point, 2 runs (14 atoms, 48 k-points, spin-polarised): 4 to 7 s each on 16 vCPUs (AMD EPYC).", "r²SCAN+rVV10 relaxation, 4 runs (14 atoms): from 3 s (48 k-points, 2 steps) to 6 s (48 k-points, 11 steps) on 16 vCPUs (AMD EPYC), summing to 18 s.", "r²SCAN+rVV10 relaxation (14 atoms, 54 k-points, 2 steps): 5 s on 4 vCPUs (AMD EPYC).", "r²SCAN+rVV10 single point with band energies (14 atoms, 54 k-points, bands at 68 k-points): 5 s on 16 vCPUs (AMD EPYC).", "r²SCAN+rVV10 single point with band energies, 2 runs (14 atoms, 54 k-points): 7 s (bands at 18 k-points) and 11 s (bands at 59 k-points) on 4 vCPUs (Intel Xeon).", "Together these used 11 vCPU-minutes."]}}